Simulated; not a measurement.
{"formula": "In5Sn", "space_group": "C2/m", "property": "optical response and colour of a metal", "method": {"name": "r²SCAN", "program": "dft", "known_error": "In our tests on 21 metals, its reflectance near 633 nm missed the measured one by 4 percentage points in the median, but by 19 to 28 in copper, TiN and AuAl₂, and in an earlier test by 38 in VN."}, "notes": ["The spectrum is that of independent particles, without local fields or spin–orbit coupling. The free electrons' damping isn't calculated, but taken as 0.1 eV. The transitions between bands are smeared by 0.1 eV, and their lifetimes, which would smooth peaks and dips, are left out.", "A reflectance is a flat surface's at normal incidence, and the colour is that of its mirror reflection in daylight. They and ε are means over polarisations. The film is free-standing and has that mean ε, and the sunlight is AM1.5G. The sphere is far smaller than the wavelength, and a value for a range is a mean over photon energy.", "The lowest plasmon is taken as the first energy at which ε₁ rises through zero with an ε₂ under 2, or under 5 if that zero is sharp. The strongest peak of energy loss can lie far higher. Over 8 eV ε₁ often grazes zero, so the plasmon can be many eV wide, and another zero could have counted. Its energy hasn't been tested against measurement.", "The remaining notes are on the crystal's structure and ground state.", "r²SCAN puts grey tin, the reference for Sn, about 0.1 eV per atom too far below white tin, the metal (against the real difference in Mehl et al., arXiv:2010.07168). So a metal's formation energy can be about 0.1 eV too high for each Sn atom, as our fit to measured intermetallics also finds, with a wide scatter. That changes its energy above the hull only where elemental Sn is a competing phase."], "caution": "The crystal's structure or ground state is in some doubt; see the notes after the results.", "values": {"unscreened_plasma_energy_of_free_electrons_eV": 8.95, "least_unscreened_plasma_energy_over_polarisations_eV": 8.36, "polarisation_of_plasmon_and_onset": "in the direction in which the crystal conducts best", "lowest_plasmon_eV": 11.62, "interband_onset_eV": null, "reflectance_percent": {"450 nm": 88, "550 nm": 86, "633 nm": 85, "650 nm": 84}, "permittivity_at_633_nm": {"ε1": -38, "ε2": 26}, "interband_ε2": {"0.5 eV": 109, "0.75 eV": 38, "1 eV": 25, "1.25 eV": 24, "1.5 eV": 32, "2 eV": 23, "3 eV": 5.3, "5 eV": 1.3}, "plasmonic_quality_−ε1/ε2_at_633_nm": 1.4, "colour_CIELAB": {"L*": 94, "a*": 0, "b*": -1, "C*": 1}, "sunlight_absorbed_by_an_opaque_piece_percent": 13, "daylight_through_a_10_nm_film_percent": 13, "width_of_hyperbolic_range_eV": 0.0, "absorption_of_a_small_sphere_in_water_um2_per_um3": {"400 to 700 nm": 4.7, "700 to 1350 nm": 1.8}, "mean_interband_ε2_from_800_to_2500_nm": 37}, "structure": {"cell": {"a": 9.496, "b": 5.611, "c": 6.13, "beta": 97.95}, "sites": [["In", "2a", 0, 0, 0], ["In", "4i", 0.333, 0, 1.0014], ["In", "4i", 0.3344, 0, 0.5021], ["Sn", "2c", 0, 0, 0.5]], "relaxed_in": "r²SCAN", "starting_structure": "a calculated one from the Alexandria database"}, "ground_state": {"method": "r²SCAN", "program": "dft", "energy_above_hull_meV_per_atom": 39, "magnetic_order": "none"}, "notes_on_the_results": {"notes": ["The free electrons' plasma energy is 8.95 eV (9.5 at 47° from c, 8.9 along b and 8.4 at 39° from a). The plasmon is given for light polarised in the direction in which the crystal conducts best. With the transitions between bands, the lowest plasmon lies at 11.62 eV, where that polarisation's ε₁ rises through zero and ε₂, with the free electrons' part, is 0.20.", "Up to 8 eV, the mean ε₂ of the transitions between bands has a local peak of 33 at 1.6 eV. For light polarised in the direction in which the crystal conducts best, the ε₂ of the transitions between bands is already over 1 at 0.3 eV, the lowest energy that is looked at, so no onset is given. A clear window, in which it stays under 1 just above the plasmon, is looked for only where the plasmon lies under 5 eV.", "At 633 nm, depending on the polarisation, the reflectance runs from 81 to 89%, a contrast of 8 points.", "The absorption of a small sphere of it in water has no strong, clear peak between 0.5 and 5 eV, but rises to 179 μm² per μm³ by 5 eV. The sphere's plasmon needs ε₁ near −3.5 and a small ε₂.", "The remaining notes are on the crystal's structure and ground state.", "The crystal's relaxation moved far from the starting structure."]}, "run_times": {"this_property": ["r²SCAN single point with independent-particle optics (6 atoms, 384 k-points, 87 bands, k·p interpolation between the k-points): 2.3 min on 4 vCPUs (Intel Xeon)."]}}